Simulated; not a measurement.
{"formula": "Y6Ir2AuTe3", "space_group": "C2/m", "property": "Bader charges", "method": {"name": "r²SCAN+rVV10, with Bader's analysis of the density", "program": "our DFT code", "known_error": "In our tests on over 100 crystals, our DFT code's and VASP's mean charges of an element differed by 0.01 e in the median, and by about 0.3 e at most, in perchlorates, where our DFT code's match a calculation with all the electrons."}, "notes": ["A Bader charge is not an oxidation state: in a salt it's usually smaller, and in an alloy it also counts how the atoms share the space.", "Our own script averages the atoms' charges, and gives any maximum of the density on a bond between two like atoms of a non-metal or metalloid to those atoms.", "Electrons between the atoms, as in an electride, count as an atom's unless the density has a maximum there.", "The values leave out spin–orbit coupling."], "values": {"mean_charges_e": {"Y": 1.73, "Ir": -2.34, "Au": -1.56, "Te": -1.37}, "mean_basin_volumes_Å3": {"Y": 16.1, "Ir": 34.9, "Au": 34.4, "Te": 40.5}}, "structure": {"cell": {"a": 7.186, "b": 12.437, "c": 7.597, "beta": 108.3}, "sites": [["Y", "4i", 0.2847, 0, 0.7919], ["Y", "8j", 0.2486, 0.1772, 0.2131], ["Ir", "4g", 0, 0.3322, 0], ["Au", "2a", 0, 0, 0], ["Te", "2d", 0, 0.5, 0.5], ["Te", "4h", 0, 0.16, 0.5]], "relaxed_in": "r²SCAN+rVV10", "starting_structure": "a calculated one from the Alexandria database"}, "ground_state": {"method": "r²SCAN+rVV10", "program": "our DFT code", "energy_above_hull_meV_per_atom": 72, "magnetic_order": "none"}, "run_times": {"this_property": ["Our DFT code, r²SCAN+rVV10 single point with Bader charges (12 atoms, 294 k-points): 25 s on 16 vCPUs (AMD EPYC)."]}}